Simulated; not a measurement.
{"formula": "CaPbCdBr6", "space_group": "P-31c", "property": "orbital make-up of the electronic states", "method": {"name": "r²SCAN+rVV10, with Löwdin's projections of the states", "program": "our DFT code", "known_error": "In our tests on 61 crystals, our DFT code and VASP agreed within 0.05 eV on a centre and 1 point on a share nine times in ten, but another choice of orbitals often changes a share by 10 to 60% of itself, and typically moves a centre by 0.1 eV, or by 0.3 for an early metal's d and 0.7 for a metal's p."}, "notes": ["Our DFT code projects the states on free atoms' orbitals, made orthogonal by Löwdin's method, and our own script averages over energy, so counts and shares are approximate.", "A shell's centre is the mean energy of the middle 80% of its filled states, over all its element's atoms, and its marks are the means around their 10% and 90% points. Its count includes its share of the bonds, so a formally empty shell has one too.", "In our tests against measurement (in arXiv:1505.05245 and arXiv:2007.11150), r²SCAN put the d states of Zn and Cd 1.6 to 3.2 eV too high.", "Energies are from the valence-band top, and states are counted down to −17 eV. A shell may have gaps between its marks, so its centre is a mean and needn't be a level. Weight in a distant band can pull a mark far out, and the centre too.", "The shares of the highest filled and the lowest empty state are means over any states that are degenerate with them. Those within 0.3 eV can differ, since a flatter band nearby can outweigh that state.", "The empty d shell of Ca is projected on for the shares, and not for the counts.", "The d shell of Ca is wide enough to take in part of the neighbours' states, so its weight in the filled states can be too high.", "These states are calculated without spin–orbit coupling, which would split Br 4p and Pb 6p.", "The remaining notes are on the crystal's structure and ground state.", "Without spin–orbit coupling, the gap in r²SCAN+rVV10 of a halide of Tl or Pb is typically about 10% too narrow.", "With spin–orbit coupling a gap in r²SCAN+rVV10 is usually too narrow, so it needn't be nearer the real one than the gap without."], "caution": "Some of these results are doubtful; see the notes after them.", "values": {"filled_shells": {"Pb 6s": {"electrons_per_atom": 2.0, "centre_eV": -6.26, "lower_mark_eV": -7.8, "upper_mark_eV": -0.6}, "Pb 6p": {"electrons_per_atom": 1.3, "centre_eV": null, "lower_mark_eV": null, "upper_mark_eV": -1.4}, "Cd 4d": {"electrons_per_atom": 10.0, "centre_eV": -7.21, "lower_mark_eV": -7.4, "upper_mark_eV": -7.0}, "Br 4p": {"electrons_per_atom": 5.6, "centre_eV": -1.43, "lower_mark_eV": -2.9, "upper_mark_eV": -0.4}}, "shares_within_0.3_eV_of_the_valence_band_top_percent": {"Br 4p": 85, "Pb 6s": 12, "Cd 4d": 1, "Ca 3d": 1, "the rest": 1}, "shares_within_0.3_eV_of_the_conduction_band_bottom_percent": {"Pb 6p": 36, "Br 4p": 15, "Ca 3d": 3, "the rest": 45}, "shares_of_the_highest_filled_state_percent": {"Br 4p": 82, "Pb 6s": 14, "Cd 4d": 2, "Ca 3d": 1, "the rest": 1}, "shares_of_the_lowest_empty_state_percent": {"Pb 6p": 39, "Br 4p": 13, "Ca 3d": 4, "the rest": 44}}, "structure": {"cell": {"a": 7.179, "c": 13.01}, "sites": [["Ca", "2c", "1/3", "2/3", 0.25], ["Pb", "2b", 0, 0, 0], ["Cd", "2d", "2/3", "1/3", 0.25], ["Br", "12i", 0.0113, 0.3589, 0.6267]], "relaxed_in": "r²SCAN+rVV10", "starting_structure": "a calculated one from the Alexandria database"}, "ground_state": {"method": "r²SCAN+rVV10", "program": "our DFT code", "energy_above_hull_meV_per_atom": 33, "magnetic_order": "none"}, "notes_on_the_results": {"notes": ["Part of Pb 6p lies far down, among the s bands, which pull its lower mark down to −13.7 eV, and can pull its centre too, which comes out at −3.81 eV, so neither is given as a value.", "The rest of the states lies in shells that aren't named, such as most elements' outer s, or in no orbital, as between the atoms. At the conduction-band bottom it is so large that the named shells are a poor description. Most metals' empty p shells aren't projected on, so their neighbours' counts and shares take in part of that weight."]}, "run_times": {"this_property": ["Our DFT code, r²SCAN+rVV10 single point with density of states, 2 runs (18 atoms, 48 k-points, 405-point k-mesh for the density of states): 14 s each on 16 vCPUs (AMD EPYC).", "Of these, the runs added for the analysis of the shells (methods run: r²SCAN+rVV10) used 3.7 vCPU-minutes.", "Of these, the runs added for the analysis of the band edges (methods run: r²SCAN+rVV10) used 3.7 vCPU-minutes.", "A calculation may also rest on runs that weren't added for it."]}}